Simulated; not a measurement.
{"formula": "BiOCl", "space_group": "P4/nmm", "property": "dielectric response", "method": {"name": "r²SCAN perturbation theory for the field, and r²SCAN+rVV10 finite displacements for the vibrations, at 0 K", "program": "dft", "known_error": "In our tests of r²SCAN on salts of Pb or Bi, without spin–orbit coupling, the static permittivity was typically 17% from the measured one and up to 68% (12 crystals), and no electronic permittivity under 10 was compared with a measurement."}, "notes": ["The indices and the reflectance, at normal incidence, hold well below the gap and above the vibrations, and the polarisability is by Clausius and Mossotti's relation. A single permittivity is a mean over directions, and the single index and the reflectance follow from the mean electronic permittivity. The principal indices are listed lowest first, and the birefringence is their spread.", "Tensors have x along a and y in the plane of a and b, and a Born tensor is that of the atom at its site's listed position, with a row for each direction of the field.", "The listed frequencies are harmonic, at Γ and transverse, with each degenerate set given once. Stability away from Γ wasn't calculated.", "The remaining notes are on the crystal's structure and ground state.", "Without spin–orbit coupling, a wide gap in r²SCAN+rVV10 of an oxide of Bi is typically within about 10% of the measured edge of absorption.", "With spin–orbit coupling a gap in r²SCAN+rVV10 is usually too narrow, so it needn't be nearer the real one than the gap without."], "structure": {"origin_choice": 2, "cell": {"a": 3.887, "c": 7.377}, "sites": [["Bi", "2c", 0.25, 0.25, 0.17], ["O", "2a", 0.75, 0.25, 0], ["Cl", "2c", 0.25, 0.25, 0.6492]], "relaxed_in": "r²SCAN+rVV10", "starting_structure": "a measured one from the Crystallography Open Database"}, "values": {"static_permittivity": 41.2, "electronic_permittivity": 5.57, "ionic_permittivity": 35.6, "refractive_index": 2.36, "principal_refractive_indices": [2.17, 2.451, 2.451], "birefringence": 0.281, "reflectance_below_the_gap": 0.164, "electronic_polarisability_Å3_per_formula_unit": 8.03, "static_permittivity_tensor": [[56.0, 0, 0], [0, 56.0, 0], [0, 0, 11.6]], "electronic_permittivity_tensor": [[6.01, 0, 0], [0, 6.01, 0], [0, 0, 4.71]], "born_charges_e": [{"site": "Bi", "mean": 4.79, "tensor": [[5.41, 0, 0], [0, 5.41, 0], [0, 0, 3.54]]}, {"site": "O", "mean": -2.92, "tensor": [[-3.33, 0, 0], [0, -3.33, 0], [0, 0, -2.12]]}, {"site": "Cl", "mean": -1.86, "tensor": [[-2.08, 0, 0], [0, -2.08, 0], [0, 0, -1.42]]}], "infrared_active_frequencies_cm-1": [88, 135, 291, 487], "permittivity_that_each_adds": [29.4, 1.96, 3.93, 0.34], "other_optical_frequencies_cm-1": [70, 149, 151, 203, 404, 452], "highest_polar_longitudinal_frequency_cm-1": 542}, "measured": ["The measured refractive index is 2.15, for visible light polarised in the basal plane (quoted by Fleischer et al., U.S. Geological Survey Bulletin 1627, 1984).", "An index that is measured with visible or near-infrared light lies above its long-wavelength limit, and the more so the nearer the light is to the gap.", "Measured: refractive index 2.15 (at 589 nm, 298 K).", "Measured: refractive index 2.15 (tetragonal, E0_1 type, at 589 nm).", "Measured: size of the birefringence 0.03 (bismoclite, at 589 nm)."], "ground_state": {"method": "r²SCAN+rVV10", "program": "dft", "energy_above_hull_meV_per_atom": 0, "magnetic_order": "none"}, "notes_on_the_results": {"notes": ["Of the 35.6 that the ions add to the mean permittivity, 29.4 comes from the vibration at 88 cm⁻¹ (kinetic energy 79% Cl and 17% Bi) and 3.93 from that at 291 cm⁻¹ (90% O). The polar vibrations' mean frequency, weighted by what each adds and taken over inverse squares, is 95 cm⁻¹.", "The lowest optical vibration's kinetic energy is 100% Bi, and the highest one's 93% O.", "The structure's symmetry forbids piezoelectricity."]}, "run_times": {"this_property": ["r²SCAN+rVV10 finite-difference Γ-point phonons with their ground state (6 atoms, 72 k-points): 21 s on 4 vCPUs (AMD EPYC).", "r²SCAN DFPT permittivity and Born charges with their ground state (6 atoms, 72 k-points, further k-points of its own for the field's response): 16 s on 4 vCPUs (AMD EPYC).", "Together these used 2.5 vCPU-minutes."]}}